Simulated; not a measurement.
{"formula": "BaAgN", "space_group": "C2/m", "property": "lattice thermal conductivity", "of": {"temperature_K": 600}, "method": {"name": "the phonons' Boltzmann equation with three-phonon, four-phonon and isotope scattering but none by electrons, and wave-like tunnelling between branches, on forces from r²SCAN+rVV10", "program": "The DFT code, phono3py 4.13 and FourPhonon 1.3, with our own scripts for the force constants", "known_error": "In our tests near 300 K, some in PBEsol, crystals that were too anharmonic for this method or had imaginary modes came out at 0.3 to 4 times the measured value."}, "notes": ["The crystal is taken as perfectly ordered, and any mixing of its elements on one kind of site, as in a solid solution, would usually lower the conductivity, and greatly if their masses differ widely.", "The supercells' electrons are smeared by 0.2 eV, which weakens any anomaly that comes from the Fermi surface.", "Wavevectors q are in the reciprocal axes of the conventional cell."], "caution": "Some of these results are doubtful; see the notes after them.", "structure": {"cell": {"a": 8.112, "b": 4.486, "c": 7.967, "beta": 105.46}, "sites": [["Ag", "4i", 0.1612, 0, -0.0097], ["Ba", "4i", 0.4128, 0, 0.6932], ["N", "4i", 0.0781, 0, 0.5387]], "relaxed_in": "r²SCAN+rVV10", "starting_structure": "a calculated one from the Alexandria database"}, "values": {"conductivity_W_per_m_K": null}, "ground_state": {"method": "r²SCAN+rVV10", "program": "dft", "energy_above_hull_meV_per_atom": 69, "magnetic_order": "none"}, "notes_on_the_results": {"notes": ["The conductivity isn't settled, since in displacements as large as thermal motion's at 600 K the cubic forces are 41.5% of the harmonic ones, and we trust force constants of the lattice at rest only up to 30%. The fitted force constants give no imaginary phonon.", "Its phonons' widths are on average 12.4% of their frequencies, where we trust this perturbation theory only up to 8%. Without four-phonon scattering, whose calculated rates are unsure once they are so high, the mean width would be 6.3%. The solution itself came to 0.65 W/(m K), as a mean over directions. That and the figures below may be far off, and count as no values. In our tests, crystals that were too anharmonic mostly came out at 0.4 to 0.9 times their measured conductivities, but CuI at 4 times. The force constants were fitted to the forces in 244 randomly displaced supercells, without the long-range forces of Born charges, which need a gap.", "By direction, the solution came to 0.88 W/(m K) along a, 0.56 along b and 0.48 along c, and its principal values are 0.48, 0.56 and 0.92. The lowest lies 3° from c.", "In r²SCAN+rVV10 the crystal has no gap, or one of under 0.1 eV. Heat that electrons carry, which is most of a good metal's, is left out, and so is their scattering of phonons. In our test, InAs, InSb and black phosphorus, whose calculated gaps are under 0.1 eV, came within 13% of their measured conductivities. Cu, TiC and θ-TaN came within 15% of the lattice's part in published calculations that have that scattering, but W was 4 times as high. Al was about 2 to 3.5 times as high as published even without it. TiN, HfN, TaC and NbC, which were checked for their high values, were 4 to 9 times as high as published lattice parts.", "The heat capacity is 1.70 MJ/(m³ K). In displacements as large as classical thermal motion's, the cubic forces are 41% of the harmonic ones. The strongest bonds set that figure, which says little of a loosely held atom. Over all the modes, most of which carry little heat, the phonons' widths are on average 12.4% of their frequencies, and would be 6.3% without four-phonon scattering. Four-phonon collisions make 25% of the scattering of those that carry the heat.", "Half of the heat is carried by phonons below 33 cm⁻¹, and nine tenths below 98, in a spectrum that reaches 1326 and whose widest gap runs from 360 to 1258. Half is carried by free paths of over 5.2 nm, in modes that hold 1.1% of the heat capacity. Half is carried by phonons that are faster than 1.6 km/s, and half by those that live longer than 2.9 ps. These medians follow whichever modes still carry the heat, so more scattering can raise them.", "By frequency, in steps of 20 cm⁻¹ from zero, the shares of the heat are 26, 32, 10, 15, 8, 3, 1 and 1%, with 5% above 160. By branch, counted from the lowest at each wavevector, the first 6 carry 18, 18, 29, 6, 5 and 6%, and the other 12 together 19%.", "These are the 8 modes with the largest shares of the heat on this mesh of 1,890 wavevectors, each with its number of equivalent wavevectors, its frequency, speed and lifetime, and their joint share: branch 3 at q = (0, 0, 1/9), ×2, 14 cm⁻¹, 2.8 km/s, 62 ps, 5.1%; branch 3 at q = (0, 1/15, 0), ×2, 17 cm⁻¹, 3.3 km/s, 26 ps, 3.2%; branch 3 at q = (1/7, 0, 0), ×2, 24 cm⁻¹, 3.8 km/s, 12 ps, 2.4%; branch 3 at q = (1/7, 1/15, 0), ×4, 28 cm⁻¹, 3.6 km/s, 8.3 ps, 2.2%; branch 3 at q = (1/7, 0, −1/9), ×2, 23 cm⁻¹, 3.5 km/s, 11 ps, 1.7%; branch 3 at q = (0, 1/15, 1/9), ×4, 23 cm⁻¹, 3.2 km/s, 6.5 ps, 1.3%; branch 1 at q = (0, 1/15, 1/9), ×4, 10 cm⁻¹, 1.4 km/s, 31 ps, 1.2%; branch 3 at q = (1/7, 1/15, 1/9), ×4, 35 cm⁻¹, 3.4 km/s, 6.0 ps, 1.2%. The modes nearest Γ also stand for the longer waves that the mesh misses, so their shares, and those of the lowest frequencies, depend on the mesh. The four-phonon rates are sampled at random, so the lifetime and share of a mode that is scattered mostly that way can be far off.", "It would be 37% higher without four-phonon scattering, the same with one isotope of each element, and the same by relaxation times, which treat every collision as resisting the flow. Tunnelling between modes gives 26% of it, or 0.17 W/(m K), which is left out of the shares of the heat above. Our own correction for the longest sound waves, which phono3py's mesh samples poorly, gives 9% of the conductivity. In grains of 100 nm, whose walls scatter every phonon, it is 0.58 W/(m K), or 89% as much. That includes 0.17 W/(m K) of tunnelling, which was calculated again with the walls' scattering added to the modes' widths. Of the heat in those grains, tunnelling aside, half is carried below 39 cm⁻¹ and nine tenths below 105, and the lowest three branches carry 59%. With tunnelling, the conductivity within such a grain is 0.81 W/(m K) along a, 0.50 along b and 0.40 along c. Tunnelling isn't calculated again for the mean values without four-phonon scattering and with one isotope of each element, but is held at 0.17 W/(m K).", "By the fitted force constants, the lowest optical mode at Γ is 58 cm⁻¹, moving the atoms mostly along c, with 99% of its kinetic energy on Ag; and the lowest mode of the waves that double the cell, at q = (0, 0, 1/2), is 35 cm⁻¹, moving the atoms mostly along a, with 84% of its kinetic energy on Ba. Under 40 cm⁻¹ the fit can be off by tens of cm⁻¹, and can hide a weak instability. A mode can be low because its atoms are heavy, so these shares needn't show which atom is held most loosely.", "At 600 K its phonons are strongly damped. Heat then also shifts their frequencies, which is left out, and can change the value by a third or more.", "Its harmonic spectrum, by frozen waves, isn't settled, since shifts of the atoms by about 0.003 Å changed the energy or the moments by more than harmonic forces allow. So its stability isn't known, and the same may have spoilt the numbers here."]}, "run_times": {"this_property": ["Drawing of randomly displaced supercells: 2 s on 4 vCPUs (AMD EPYC).", "r²SCAN+rVV10 single point, 248 runs: from 6 s (18 atoms, 36 k-points) to 83 s (30 atoms, 36 k-points) on 16 vCPUs, summing to 89 min.", "phono3py and FourPhonon, phonon Boltzmann transport with three-phonon scattering and randomly sampled four-phonon processes, after a fit of force constants to given forces (6 atoms, 1,890 three-phonon q-points): 5.2 min on 16 vCPUs (AMD EPYC).", "Together these used 25 vCPU-hours."]}}